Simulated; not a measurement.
{"formula": "FeV2O6", "space_group": "C2/m", "property": "electric field gradients and quadrupole couplings", "method": {"name": "r²SCAN+U (U = 2.5 eV on Fe and 1 eV on V)", "program": "dft", "known_error": "In our tests on 74 crystals, none a known magnet or with a U, 83 quadrupole couplings lay typically 10% from the measured ones, but small ones can be far off, and in four salts with nearly degenerate d orbitals Fe's Mössbauer splittings were mostly 1.6 to 3 times too large."}, "notes": ["The gradients are for atoms at rest. Vzz is the tensor's principal value of largest size. A coupling is the size of eQVzz/h, for the isotope's tabulated quadrupole moment Q (Stone, IAEA, INDC(NDS)-0833, 2021). A site's number counts its element's sites in the structure's order.", "The gradients are those of the magnetic state, whose order, uneven filling of the orbitals or slight distortion can give a site a gradient or an asymmetry that the structure's symmetry forbids. Where it makes a site's atoms differ, the largest is given. An NQR line leaves out the hyperfine field of that order, which would split it.", "The remaining notes are on the crystal's structure and ground state.", "In our tests on oxides, the gap in r²SCAN with a U missed measured ones by 0.5 eV on average, and was about as often too wide as too narrow.", "r²SCAN+U can choose the wrong magnetic order, or give one to a crystal that really has none."], "caution": "The crystal's structure or ground state is in some doubt; see the notes after the results.", "values": {"sites": {"Fe": {"Vzz_1e21_V_per_m2": 12.1, "asymmetry": 0.42}, "V": {"Vzz_1e21_V_per_m2": 4.94, "asymmetry": 0.54, "Vzz_axis": "at 22° to its shortest bond (to O)", "isotope": "51V", "quadrupole_coupling_size_MHz": 6.21, "highest_NQR_line_MHz": 1.29}, "O1": {"Vzz_1e21_V_per_m2": -2.48, "asymmetry": 0.34, "isotope": "17O", "quadrupole_coupling_size_MHz": 1.53, "highest_NQR_line_MHz": 0.451}, "O2": {"Vzz_1e21_V_per_m2": 5.02, "asymmetry": 0.56, "isotope": "17O", "quadrupole_coupling_size_MHz": 3.11, "highest_NQR_line_MHz": 0.885}, "O3": {"Vzz_1e21_V_per_m2": -3.65, "asymmetry": 0.12, "isotope": "17O", "quadrupole_coupling_size_MHz": 2.26, "highest_NQR_line_MHz": 0.676}}}, "structure": {"cell": {"a": 9.301, "b": 3.493, "c": 6.697, "beta": 110.47}, "sites": [["Fe", "2a", 0, 0, 0], ["V", "4i", 0.1972, 0, 0.6591], ["O", "4i", 0.0396, 0, 0.7254], ["O", "4i", 0.305, 0, 0.4328], ["O", "4i", 0.3466, 0, 0.886]], "relaxed_in": "r²SCAN+U (U = 2.5 eV on Fe and 1 eV on V)", "starting_structure": "a calculated one from the Open Quantum Materials Database"}, "ground_state": {"method": "r²SCAN+U", "program": "dft", "energy_above_hull_meV_per_atom": 13, "magnetic_order": "antiferromagnetic", "kind_of_order_is_decided_in_this_method": false}, "notes_on_the_results": {"notes": ["By Löwdin's projections, V's d orbitals hold 3.18 electrons, and dxy + dx²−y² − (dxz + dyz)/2 − dz² is 0.00, with z along the axis of Vzz. These counts move charge from anions to cations, so they compare only between sites with like neighbours, and to about 0.03 electron. A positive imbalance makes Vzz more positive, but uneven p orbitals, which aren't counted, often outweigh it.", "The remaining notes are on the crystal's structure and ground state.", "The magnetic order is undecided, since the lowest states are too close to rank with confidence.", "The electrons with a U may settle in several states, and this is the lowest that a search found in this cell."]}, "run_times": {"this_property": ["r²SCAN+U single point with electric field gradients (18 atoms, 242 k-points, spin-polarised): 30 s on 16 vCPUs (AMD EPYC).", "r²SCAN+U single point (18 atoms, 242 k-points, spin-polarised): 33 s on 16 vCPUs (AMD EPYC).", "Together these used 17 vCPU-minutes."]}}